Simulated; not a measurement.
{"formula": "Sr4As2O", "space_group": "I4/mmm", "property": "point defect", "of": {"defect": "interstitial As"}, "method": {"name": "HSE06 supercell at one k-point, with the atoms held where r²SCAN+rVV10 left them after a search in PBEsol, and corrected for its size", "program": "VASP 6.6.1, with our DFT code for the band gap and the permittivities, and pydefect 0.10.1 for the correction", "known_error": "This sort of defect wasn't checked systematically, but donors' levels deeper than 0.1 eV were 0.3 eV from measured ones on average, and anion vacancies' 0.5 eV; it binds localised holes less deeply than our study in r²SCAN, by up to 2 eV in the widest gaps."}, "notes": ["Charges from +3 to −3 were calculated, in a supercell of 56 atoms whose images lie 9.7 Å apart. There, at one mean-value k-point, away from Γ, VASP relaxed 34 defect structures with PBEsol, and then, with r²SCAN+rVV10, the best at each charge that the defect held. A relaxation stops, often at its first step in the second functional, once it is predicted to gain under 4 meV more in the first or 8 meV in the second, and that gain is counted. One that runs out of steps may have up to 50 meV left. The size correction (after Kumagai and Oba) uses a static permittivity of 25 to 44 by axis.", "Only its likeliest places were calculated, so a lower one may have been missed. Only the nearest neighbours are listed, so longer bonds may be left out.", "The remaining notes are on the crystal's structure and ground state.", "The gap in r²SCAN+rVV10 is typically 20 to 30% too narrow, by our tests."], "caution": "Some of these results are doubtful; see the notes after them.", "structure": {"cell": {"a": 4.827, "c": 16.284}, "sites": [["Sr", "4c", 0, 0.5, 0], ["Sr", "4e", 0, 0, 0.1731], ["As", "4e", 0, 0, 0.364], ["O", "2a", 0, 0, 0]], "relaxed_in": "r²SCAN+rVV10", "starting_structure": "a calculated one from the Materials Project"}, "values": {"host_band_gap_eV": 1.83, "stable_charges": null, "transition_levels": [{"charges": "+1/-1", "above_valence_band_eV": null, "below_conduction_band_eV": null}]}, "ground_state": {"method": "r²SCAN+rVV10", "program": "our DFT code", "energy_above_hull_meV_per_atom": 0, "magnetic_order": "none"}, "notes_on_the_results": {"notes": ["VASP then ran HSE06 on four of the defect's structures and on the perfect cell, with the atoms held. Those are the states that were stable in r²SCAN or might become so, and the hybrid hasn't tested any other charge. The valence-band top is the perfect cell's highest level, moved by r²SCAN's step from its k-point to the true top, and the gap of 1.8 eV is HSE06's by our DFT code.", "The study in r²SCAN has these doubts. A separate search, for the crystal's doping limits, found this defect lower, with a formation energy at the valence-band top of 0.63 eV at a charge of +3 and 0.97 eV at +2. So which charges are stable isn't settled, nor is any level or energy that this undercuts. The hybrid ran only on its structures, so a level beside a charge of +3, +2, +1 and 0 isn't settled here either.", "As the Fermi level rises through the gap, the defect's charge seems to go from +1 to −1. (+1/−1) isn't settled, and came out 0.38 eV above the valence-band top and 1.45 eV below the conduction-band bottom. It takes more than one electron at once, but there the charge 0 lies 0.03 eV higher, so near that a negative U isn't shown.", "Counting from the valence-band top, the study from r²SCAN+rVV10's energies, in the same gap, has (+1/0) unsettled at 0.14 eV; (0/−1) at 0.57 eV. That study's energy at a charge of 0 isn't plain r²SCAN's, whose self-interaction tends to spread a carrier. The trapped hole's energy is taken from its orbital, as calculated in the same structure without that carrier.", "At a charge of −1, it has 1 As at 2.44 Å and 3 Sr at 2.97 Å, and one As atom has moved 1.2 Å away from it. At a charge of +1, it has 2 As at 2.61 Å and 2 Sr at 2.88 to 3.01 Å, and one Sr atom has moved 1.0 Å away from it.", "With self-interaction taken out, the study in r²SCAN traps a hole 0.57 eV from the valence-band top, at a charge of 0. Methods can differ by half an eV or more on such a carrier, even on one structure."]}, "run_times": {"this_property": ["Our DFT code, r²SCAN single point, 2 runs (7 atoms): 6 s (75 k-points) and 7 s (243 k-points) on 4 vCPUs (AMD EPYC).", "Our DFT code, r²SCAN single point with band energies, 2 runs (7 atoms, 75 k-points): 6 s (bands at 6 k-points) and 13 s (bands at 39 k-points) on 4 vCPUs (AMD EPYC).", "Our DFT code, HSE06 single point with band energies (7 atoms, 75 k-points, bands at 1 k-point): 24 s on 16 vCPUs (AMD EPYC).", "Our DFT code, r²SCAN single point with band energies (7 atoms, 147 k-points, bands at 4 k-points): 8 s on 4 vCPUs (AMD EPYC).", "Our DFT code, r²SCAN DFPT Γ-point phonons, permittivity and Born charges with their ground state (7 atoms, 72 k-points, further k-points of its own for the field's response): 18 s on 16 vCPUs (AMD EPYC).", "Our DFT code, r²SCAN DFPT Γ-point phonons with their ground state (7 atoms, 392 k-points): 32 s on 16 vCPUs (AMD EPYC).", "pydefect, finite-size charge corrections, 48 runs: 2 to 5 s each on 4 vCPUs (AMD EPYC), summing to 2.1 min.", "Its runs, timed or not, include those on the perfect crystal, and the semilocal search for the defect's structures."]}}